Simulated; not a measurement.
{"formula": "ZnAl2Se4", "space_group": "I-4", "property": "Seebeck coefficient against doping and temperature", "of": {"carriers": "holes"}, "method": {"name": "Boltzmann equation at a constant relaxation time, on HSE06's bands with spin–orbit coupling, as our own script fitted them to its levels and r²SCAN's", "program": "The DFT code and BoltzTraP2 26.3.1", "known_error": "In our only tests with gaps over 1 eV in r²SCAN, on three oxides and TiCoSb, whose gaps reach 2.2 eV, it fell short of all 14 measured coefficients, typically by a third."}, "notes": ["BoltzTraP2 interpolated the bands from 278 k-points that symmetry leaves distinct, and misses further points near the edges by about 1 meV.", "Each mass is that of one parabolic band with as many holes and the same conductivity or Seebeck coefficient.", "The values without an axis are for grains of all orientations side by side.", "While one sign of carrier conducts, the coefficient depends on how the relaxation time changes with energy, and not on its length. The second set of values has scattering in proportion to the density of states, which in doped crystals missed measurements by more, nearly always falling short, and sometimes had the wrong sign.", "Doping only moves the Fermi level in the static crystal's bands, which is crude at 10²¹ per cm³. Phonon drag and polarons are left out, and whether the crystal can be so doped or so heated isn't calculated.", "The remaining notes are on the crystal's structure and ground state.", "The gap in r²SCAN is typically 20 to 30% too narrow, by our tests."], "caution": "The crystal's structure or ground state is in some doubt; see the notes after the results.", "values": {"net_doping_per_cm3": [1e+18, 1e+19, 1e+20, 1e+21], "seebeck_coefficient_microvolt_per_K": {"300 K": [581, 384, 200, 84], "600 K": [699, 502, 308, 144], "900 K": [762, 564, 367, 183]}, "seebeck_coefficient_with_scattering_by_density_of_states_microvolt_per_K": {"300 K": [504, 308, 132, 22], "600 K": [609, 411, 219, 65], "900 K": [675, 477, 282, 108]}, "seebeck_coefficient_by_axis_microvolt_per_K": {"a": {"300 K": [581, 384, 200, 83], "600 K": [697, 499, 306, 141], "900 K": [758, 560, 363, 179]}, "c": {"300 K": [582, 385, 201, 85], "600 K": [704, 506, 313, 151], "900 K": [769, 570, 374, 191]}}, "conductivity_over_relaxation_time_1e18_per_ohm_m_s": {"300 K": [0.026, 0.26, 2.5, 21], "600 K": [0.022, 0.22, 2.2, 19], "900 K": [0.018, 0.18, 1.8, 16]}, "conductivity_over_relaxation_time_by_axis_1e18_per_ohm_m_s": {"a": {"300 K": [0.025, 0.25, 2.5, 21], "600 K": [0.022, 0.22, 2.1, 19], "900 K": [0.018, 0.18, 1.8, 16]}, "c": {"300 K": [0.026, 0.26, 2.5, 22], "600 K": [0.023, 0.23, 2.2, 20], "900 K": [0.019, 0.19, 1.9, 18]}}, "fermi_level_below_the_valence_band_top_eV": {"300 K": [-0.1, -0.04, 0.03, 0.16], "600 K": [-0.28, -0.16, -0.03, 0.13], "900 K": [-0.48, -0.3, -0.12, 0.08]}, "conductivity_mass_in_electron_masses": {"300 K": [1.1, 1.1, 1.1, 1.3], "600 K": [1.3, 1.3, 1.3, 1.5], "900 K": [1.5, 1.5, 1.6, 1.7]}, "seebeck_mass_in_electron_masses": {"300 K": [2.0, 2.0, 2.1, 2.9], "600 K": [2.5, 2.5, 2.5, 2.9], "900 K": [2.7, 2.7, 2.7, 2.8]}, "highest_power_factor_over_relaxation_time_1e10_W_per_m_K2_s": {"300 K": 15, "600 K": 40, "900 K": 55}, "doping_at_that_power_factor_per_cm3": {"300 K": 1e+21, "600 K": 1e+21, "900 K": 1e+21}, "seebeck_coefficient_at_that_power_factor_microvolt_per_K": {"300 K": 84, "600 K": 144, "900 K": 183}, "with_a_coefficient_of_at_least_100_microvolt_per_K": {"highest_power_factor_over_relaxation_time_1e10_W_per_m_K2_s": {"300 K": 14}, "doping_at_that_power_factor_per_cm3": {"300 K": 6e+20}, "seebeck_coefficient_at_that_power_factor_microvolt_per_K": {"300 K": 100}}, "gap_of_these_bands_eV": 3.17}, "structure": {"cell": {"a": 5.571, "c": 10.909}, "sites": [["Zn", "2a", 0, 0, 0], ["Al", "2b", 0, 0, 0.5], ["Al", "2c", 0, 0.5, 0.25], ["Se", "8g", 0.2385, 0.2511, 0.6313]], "relaxed_in": "r²SCAN", "starting_structure": "a measured one from the Crystallography Open Database"}, "ground_state": {"method": "r²SCAN", "program": "dft", "energy_above_hull_meV_per_atom": 0, "magnetic_order": "none"}, "notes_on_the_results": {"notes": ["The bands are r²SCAN's, corrected by a fit to HSE06's own levels at 44 k-points. Near the edges the fit misses a point that is left out of it by about 1 meV, on average.", "The bands have a gap of 3.17 eV, against a gap of 2.75 eV in r²SCAN with spin–orbit coupling.", "Within 0.3 eV of their top, the valence bands have maxima at Γ (one valley, shared by 2 bands).", "The highest power factor is sought among the dopings of 10¹⁷ to 10²¹ per cm³ that give the coefficient the carriers' own sign, and leave the Fermi level within 0.5 eV of the gap. At 300, 600 and 900 K it is still rising at one of those limits. At 300 K its coefficient is under 100 μV/K in size, so the carriers' own conduction of heat would leave a poor thermoelectric.", "The remaining notes are on the crystal's structure and ground state.", "Only estimates put some other structures of this formula higher, so one may still be lower. They rest partly on a stored DFT result in the DFT code's r²SCAN+rVV10, shifted by a fit to the scale of the DFT code's r²SCAN, and partly on a structure that a learned potential relaxed, and DFT didn't."]}, "run_times": {"this_property": ["r²SCAN+SOC single point with band energies, 3 runs (7 atoms, 4×4×4 k-mesh): from 13 s (bands at 39 k-points) to 32 s (bands at 132 k-points) on 16 vCPUs (AMD EPYC), summing to 71 s.", "r²SCAN+SOC single point with band energies, 4 runs (7 atoms, 4×4×4 k-mesh): from 16 s (bands at 3 k-points) to 22 s (bands at 8 k-points) on 4 vCPUs (AMD EPYC), summing to 74 s.", "Gaussian-process model of a hybrid's correction to the bands, 3 runs: 1 to 2 s each on 4 vCPUs (Intel Xeon), summing to 5 s.", "HSE06+SOC single point with band energies, 2 runs (7 atoms, 32 k-points, light settings): 87 s (bands at 16 k-points) and 2.1 min (bands at 20 k-points) on 16 vCPUs (AMD EPYC).", "BoltzTraP2, band interpolation and Boltzmann transport (7 atoms, 14 bands, 278 irreducible k-points): 15 s on 4 vCPUs (Intel Xeon).", "BoltzTraP2, band interpolation and search for valleys (7 atoms, 14 bands, 278 irreducible k-points): 11 s on 4 vCPUs (Intel Xeon).", "Together these used 84 vCPU-minutes."]}}